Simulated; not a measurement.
{"material": "Im-3m Nb(110) on P4₂/mnm CrO₂(100)", "family": "joints between two conductors", "design": {"substrate": "CrO2", "film": "Nb", "fit": 1}, "method": "One abrupt interface between two stoichiometric slabs in vacuum, at 0 K, with the film strained to the substrate. Indices are on the axes of each space group's standard setting. Each crystal was relaxed beforehand in r²SCAN+rVV10 in VASP. The learned potential PET-MAD ranked its faces and endings, and with D3 chose the arrangement, and but for magnetic metals and some other magnets set the film's thinning and inner displacements and each slab's far face, which DFT holds as they are. r²SCAN+rVV10 in our DFT code (PAW, 480 eV, dipole correction) relaxed up to 6 Å on each side of the interface, and the same atoms of each slab alone, for up to three pairs of endings. The values are those of the pair with the highest work of separation less the cost of its two cuts, which is the potential's less what the bare slabs gain in DFT.", "check_against_measurements": {"summary": "The works were compared with published values for 30 pairs. The 6 pairs of solid elements, whose values rest on estimated surface energies, were 0.27 J/m² off (root mean square), but the 24 of a metal on a carbide, nitride or boride, mostly measured as liquid drops and then raised by 28% (the median by which the solid metals' calculated surface energies exceed their liquids' measured surface tensions), were 1.3 J/m² too high on average, and their differences hardly beat predicting none (1.15 against 1.26 J/m²). The work functions of 41 faces, nearly all of elements, were 0.31 eV off, and 0.11 eV too low on average. Works between other compounds, and the distance, are unchecked. About a fifth of the library was added after this comparison: most of its magnets, ordered alloys and semimetals, every crystal of over 24 atoms, and those with Pr, Nd or a noble gas.", "properties": {"work of separation": {"bar": "missed, with an error in a change of 1.18 J/m², against a bar of 0.45 and 1.44 for predicting no change", "least_change_taken_as_resolved": "1.45 J/m²"}, "contact potential": {"bar": "missed, with an error in a change of 0.41 eV, against a bar of 0.30 and 0.82 for predicting no change", "least_change_taken_as_resolved": "0.45 eV"}}}, "warnings": ["r²SCAN often makes a magnetic metal's moments too large, as it may CrO₂'s.", "Nothing tests how far the two crystals would react in time, or whether this interface could be grown. Other faces, endings or oxygen contents can give very different values."], "caution": "Some of these results are doubtful; see the notes after them.", "substrate": {"formula": "CrO2", "space_group": "P4_2/mnm", "lattice_lengths_A": [4.406, 4.406, 2.914], "face": "(100)", "cells_in_the_ending": 1, "outer_planes_before_relaxing": "O, Cr at 0.9 Å, O at 1.7 Å, O at 2.2 Å", "on_the_relaxed_bare_face": "each element's outermost atom lies at a depth of 0.0 Å for O and 0.9 Å for Cr", "bare_work_function_eV": 6.47}, "film": {"formula": "Nb", "space_group": "Im-3m", "lattice_lengths_A": [3.294, 3.294, 3.294], "face": "(110)", "cells_in_the_ending": 1, "outer_planes_before_relaxing": "Nb, Nb at 2.3 Å", "note": "The lattice lengths are the unstrained crystal's, and the bare levels the strained film's.", "bare_work_function_eV": 4.77}, "fit": "7 cells of Nb(110) on 4 of CrO₂(100), with [1-13] along [01-1], in 51.4 Å² and 107 atoms; the film is strained by −0.8% and −3.6% in the plane and +3.5% along its normal", "values": {"work_of_separation_J_per_m2": 4.4, "shortest_distance_across_A": 2.03, "contact_potential_eV": -1.7}, "standard_errors": {}, "definitions": {"work_of_separation_J_per_m2": "The energy to part the interface into two relaxed slabs, with the film still strained.", "shortest_distance_across_A": "The shortest distance between an atom of the substrate and one of the film.", "contact_potential_eV": "The film's work function less the substrate's, on the bare faces that join."}, "search": ["the learned potential PET-MAD, with D3's dispersion, relaxed 32 placings, and has a work of separation of 3.17 J/m² for this one", "CrO₂ ends, before relaxing and in one cell of its face, in O, Cr at 0.9 Å, O at 1.7 Å, O at 2.2 Å", "the potential has no spin, and was given V in place of Cr", "in the search, magnetic CrO₂ kept its bulk's structure throughout"], "other_endings": [], "bonding": "shortest distance across 2.03 Å (Nb–O, the film's atom first); contacts within 1.17 times their covalent radii and 0.7 Å of both atoms' shortest: Nb–O 23.4 per nm² at 2.03–2.26 Å", "magnetism": ["bulk CrO₂ is ferromagnetic, with 2.3 µB on Cr and 2.0 µB for each formula unit, which came lowest from 7 collinear starts in VASP's r²SCAN before it was relaxed, by 91 meV for each magnetic atom; longer and non-collinear orders weren't tried, and the real crystal's may differ", "in our DFT code's spheres, which differ from VASP's, its magnetic atoms nearest the interface have 1.9 to 2.2 µB on Cr, against 1.6 µB on Cr at the bare face; inside the slab they have 1.9 µB on Cr", "with spins started as in the bulk, the joined cell has 52.1 µB, and its parts 48.0"], "moments_of_the_structures_atoms_bohr_magnetons": [-0.29, 1.94, -0.09, -0.1, 1.85, -0.12, -0.11, 1.87, -0.1, -0.09, 1.86, -0.09, -0.07, 2.0, -0.02, -0.04, 1.98, 0.01, -0.29, 1.94, -0.09, -0.1, 1.85, -0.12, -0.12, 1.86, -0.1, -0.1, 1.89, -0.08, -0.11, 1.98, -0.02, -0.05, 2.17, 0.03, -0.29, 1.94, -0.09, -0.1, 1.85, -0.12, -0.12, 1.86, -0.1, -0.09, 1.86, -0.09, -0.11, 1.96, -0.03, -0.05, 2.14, -0.01, -0.3, 1.94, -0.09, -0.1, 1.85, -0.12, -0.11, 1.86, -0.1, -0.09, 1.86, -0.09, -0.09, 1.94, -0.01, -0.04, 1.94, 0.02, -0.01, -0.0, 0.0, 0.01, -0.07, -0.0, -0.01, -0.0, -0.01, -0.02, -0.01, -0.0, -0.0, 0.0, 0.01, -0.01, -0.0, 0.01, -0.0, -0.05, 0.0, -0.0, 0.01, 0.0, -0.03, 0.0, -0.0, 0.0, 0.02, -0.02, -0.0, -0.01, -0.0, 0.0, 0.01], "structure": {"cell_A": [[2.914, 4.406, 0.0], [-8.742, 4.406, 0.0], [0.0, 0.0, 38.4]], "symbols": "O Cr O O Cr O O Cr O O Cr O O Cr O O Cr O O Cr O O Cr O O Cr O O Cr O O Cr O O Cr O O Cr O O Cr O O Cr O O Cr O O Cr O O Cr O O Cr O O Cr O O Cr O O Cr O O Cr O O Cr O Nb Nb Nb Nb Nb Nb Nb Nb Nb Nb Nb Nb Nb Nb Nb Nb Nb Nb Nb Nb Nb Nb Nb Nb Nb Nb Nb Nb Nb Nb Nb Nb Nb Nb Nb", "substrate_atoms": 72, "positions_from_the_learned_potential_A": [[-5.83, 5.74, 7.24], [-4.37, 6.61, 8.11], [-5.83, 7.48, 8.98], [-4.37, 5.28, 9.44], [-5.83, 4.41, 10.31], [-4.37, 7.94, 11.18], [-5.83, 5.74, 11.65], [-4.37, 6.61, 12.52], [-5.83, 7.48, 13.38], [-4.37, 5.28, 13.85], [-5.83, 4.41, 14.72], [-4.37, 7.94, 15.59], [-5.83, 5.74, 16.05], [-4.37, 6.61, 16.92], [-5.83, 7.48, 17.79], [-4.37, 5.28, 18.26], [-5.83, 4.41, 19.12], [-4.37, 7.94, 19.99], [-2.91, 5.74, 7.24], [-1.46, 6.61, 8.11], [-5.83, 3.07, 8.98], [-1.46, 5.28, 9.44], [-2.91, 4.41, 10.31], [-4.37, 3.54, 11.18], [-2.91, 5.74, 11.65], [-1.46, 6.61, 12.52], [-5.83, 3.07, 13.38], [-1.46, 5.28, 13.85], [-2.91, 4.41, 14.72], [-4.37, 3.54, 15.59], [-2.91, 5.74, 16.05], [-1.46, 6.61, 16.92], [-5.83, 3.07, 17.79], [-1.46, 5.28, 18.26], [-2.91, 4.41, 19.12], [-4.37, 3.54, 19.99], [-0.0, 1.33, 7.24], [1.46, 2.2, 8.11], [-0.0, 3.07, 8.98], [-7.29, 5.28, 9.44], [0.0, 0.0, 10.31], [1.46, 3.54, 11.18], [-0.0, 1.33, 11.65], [1.46, 2.2, 12.52], [-0.0, 3.07, 13.38], [-7.29, 5.28, 13.85], [0.0, 0.0, 14.72], [1.46, 3.54, 15.59], [-0.0, 1.33, 16.05], [1.46, 2.2, 16.92], [-0.0, 3.07, 17.79], [-7.29, 5.28, 18.26], [0.0, 0.0, 19.12], [1.46, 3.54, 19.99], [0.0, 5.74, 7.24], [-1.46, 2.2, 8.11], [-2.91, 3.07, 8.98], [-1.46, 0.87, 9.44], [0.0, 4.41, 10.31], [-1.46, 3.54, 11.18], [0.0, 5.74, 11.65], [-1.46, 2.2, 12.52], [-2.91, 3.07, 13.38], [-1.46, 0.87, 13.85], [0.0, 4.41, 14.72], [-1.46, 3.54, 15.59], [0.0, 5.74, 16.05], [-1.46, 2.2, 16.92], [-2.91, 3.07, 17.79], [-1.46, 0.87, 18.26], [0.0, 4.41, 19.12], [-1.46, 3.54, 19.99], [-7.35, 3.71, 31.16], [-7.14, 5.28, 28.87], [-7.35, 3.71, 26.46], [-7.13, 5.34, 24.15], [-7.34, 3.85, 21.87], [-0.69, 1.19, 31.16], [-0.48, 2.76, 28.87], [-0.68, 1.19, 26.46], [-0.51, 2.74, 24.02], [-0.72, 1.11, 21.65], [-6.93, 6.85, 31.16], [2.02, 4.02, 28.87], [-6.93, 6.86, 26.46], [2.01, 4.01, 24.03], [-6.95, 6.73, 21.63], [-2.77, 3.08, 31.16], [-2.56, 4.65, 28.87], [-2.77, 3.08, 26.46], [-2.55, 4.66, 23.99], [-2.79, 3.05, 21.58], [-0.27, 4.34, 31.16], [-2.98, 1.5, 28.87], [-0.27, 4.34, 26.46], [-0.08, 5.91, 24.04], [-0.3, 4.25, 21.69], [-4.85, 4.96, 31.16], [-4.64, 6.54, 28.87], [-4.85, 4.97, 26.46], [-4.61, 6.53, 24.1], [-4.71, 5.01, 21.64], [-2.35, 6.22, 31.16], [-5.06, 3.39, 28.87], [-2.35, 6.23, 26.46], [-5.04, 3.37, 23.99], [-2.32, 6.33, 21.55]], "relaxed_positions_A": [[-5.83, 5.74, 7.24], [-4.37, 6.61, 8.11], [-5.83, 7.48, 8.98], [-4.37, 5.28, 9.44], [-5.83, 4.41, 10.31], [-4.37, 7.94, 11.18], [-5.83, 5.74, 11.65], [-4.37, 6.61, 12.52], [-5.83, 7.48, 13.38], [-4.37, 5.28, 13.85], [-5.83, 4.4, 14.7], [-4.37, 7.94, 15.59], [-5.82, 5.7, 16.09], [-4.37, 6.62, 16.88], [-5.85, 7.43, 17.82], [-4.34, 5.41, 18.5], [-5.82, 4.45, 18.96], [-5.28, 7.39, 20.5], [-2.91, 5.74, 7.24], [-1.46, 6.61, 8.11], [-5.83, 3.07, 8.98], [-1.46, 5.28, 9.44], [-2.91, 4.41, 10.31], [-4.37, 3.54, 11.18], [-2.91, 5.74, 11.65], [-1.46, 6.61, 12.52], [-5.83, 3.07, 13.38], [-1.46, 5.28, 13.85], [-2.92, 4.41, 14.7], [-4.38, 3.54, 15.59], [-2.92, 5.73, 16.09], [-1.45, 6.63, 16.88], [-5.81, 3.04, 17.89], [-1.45, 5.31, 18.37], [-2.88, 4.39, 19.08], [-4.38, 3.69, 20.33], [0.0, 1.33, 7.24], [1.46, 2.2, 8.11], [0.0, 3.07, 8.98], [-7.29, 5.28, 9.44], [0.0, 0.0, 10.31], [1.46, 3.54, 11.18], [0.0, 1.33, 11.65], [1.46, 2.2, 12.52], [0.0, 3.07, 13.38], [-7.29, 5.28, 13.85], [0.0, -0.01, 14.69], [1.46, 3.54, 15.58], [0.0, 1.33, 16.04], [1.45, 2.2, 16.84], [0.01, 3.04, 17.82], [-7.32, 5.27, 18.39], [-0.08, -0.04, 19.04], [1.28, 4.43, 20.46], [0.0, 5.74, 7.24], [-1.46, 2.2, 8.11], [-2.91, 3.07, 8.98], [-1.46, 0.87, 9.44], [0.0, 4.41, 10.31], [-1.46, 3.54, 11.18], [0.0, 5.74, 11.65], [-1.46, 2.2, 12.52], [-2.91, 3.07, 13.38], [-1.46, 0.87, 13.85], [0.0, 4.41, 14.69], [-1.46, 3.56, 15.58], [-0.01, 5.74, 16.05], [-1.46, 2.22, 16.84], [-2.92, 3.05, 17.85], [-1.44, 0.91, 18.23], [0.02, 4.42, 18.92], [-1.27, 3.43, 20.34], [-7.36, 4.24, 31.23], [-7.15, 5.82, 28.94], [-7.36, 4.24, 26.53], [-7.16, 5.8, 24.15], [-7.31, 4.26, 21.8], [-0.7, 1.72, 31.23], [-0.49, 3.3, 28.94], [-0.7, 1.73, 26.53], [-0.51, 3.27, 24.12], [-0.8, 1.7, 21.64], [-6.95, 7.39, 31.23], [2.01, 4.56, 28.94], [-6.94, 7.39, 26.53], [1.99, 4.54, 24.11], [-6.99, 7.3, 21.8], [-2.78, 3.61, 31.23], [-2.57, 5.19, 28.94], [-2.78, 3.61, 26.53], [-2.59, 5.19, 24.15], [-2.82, 3.57, 21.83], [-0.29, 4.87, 31.23], [-2.99, 2.04, 28.94], [-0.28, 4.87, 26.53], [-0.1, 6.43, 24.16], [-0.4, 4.79, 21.81], [-4.87, 5.5, 31.23], [-4.66, 7.08, 28.94], [-4.86, 5.5, 26.53], [-4.65, 7.07, 24.1], [-4.8, 5.55, 21.56], [-2.37, 6.76, 31.23], [-5.07, 3.93, 28.94], [-2.36, 6.76, 26.53], [-5.07, 3.92, 24.1], [-2.32, 6.76, 21.71]], "largest_force_eV_per_A": 0.065}, "notes_on_the_results": {"warnings": ["The crystals have begun to react or mix, and the values include that. These atoms have lost at least half of their shortest bonds to their own crystal, and are bonded to the other: 1 O of CrO₂ (from Cr to Nb)."]}, "run_times": ["structure search with the learned potential PET-MAD and D3 (107 atoms): 124 s on 16 vCPUs (AMD EPYC).", "r²SCAN+rVV10 relaxation of a slab in our DFT code, 4 runs (35 to 107 atoms): 116 to 3,248 s each on 16 vCPUs (Intel Xeon).", "r²SCAN+rVV10 single point of a slab in our DFT code (107 atoms): 405 s on 60 vCPUs (Intel Xeon).", "r²SCAN+rVV10 single point of a slab in our DFT code, 2 runs (35 to 72 atoms): 93 to 128 s each on 16 vCPUs (Intel Xeon)."]}